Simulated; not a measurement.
{"formula": "La5AsS4", "space_group": "I4/mmm", "property": "optical response and colour of a metal", "method": {"name": "r²SCAN+rVV10", "program": "dft", "known_error": "In our tests on 21 metals, its reflectance near 633 nm missed the measured one by 4 percentage points in the median, but by 19 to 28 in copper, TiN and AuAl₂, and in an earlier test by 38 in VN."}, "notes": ["The spectrum is that of independent particles, without local fields or spin–orbit coupling. The free electrons' damping isn't calculated, but taken as 0.1 eV. The transitions between bands are smeared by 0.1 eV, and their lifetimes, which would smooth peaks and dips, are left out.", "A reflectance is a flat surface's at normal incidence, and the colour is that of its mirror reflection in daylight. They and ε are means over polarisations. The film is free-standing and has that mean ε, and the sunlight is AM1.5G. The sphere is far smaller than the wavelength, and a value for a range is a mean over photon energy. The dip is the lowest clear local minimum from 390 to 750 nm, and its place is only rough.", "r²SCAN+rVV10 misplaces the f levels of La, so the transitions from or to them are unreliable.", "The lowest plasmon is taken as the first energy at which ε₁ rises through zero with an ε₂ under 2, or under 5 if that zero is sharp. The strongest peak of energy loss can lie far higher. Over 8 eV ε₁ often grazes zero, so the plasmon can be many eV wide, and another zero could have counted. Its energy hasn't been tested against measurement."], "structure": {"cell": {"a": 4.195, "c": 29.65}, "sites": [["La", "2a", 0, 0, 0], ["La", "4e", 0, 0, 0.2007], ["La", "4e", 0, 0, 0.3983], ["As", "2b", 0, 0, 0.5], ["S", "4e", 0, 0, 0.101], ["S", "4e", 0, 0, 0.2994]], "relaxed_in": "r²SCAN+rVV10", "starting_structure": "a calculated one from the Alexandria database"}, "values": {"unscreened_plasma_energy_of_free_electrons_eV": 4.78, "least_unscreened_plasma_energy_over_polarisations_eV": 4.44, "polarisation_of_plasmon_and_onset": "across c", "lowest_plasmon_eV": 11.48, "interband_onset_eV": null, "reflectance_percent": {"450 nm": 22, "550 nm": 15, "633 nm": 23, "650 nm": 28}, "permittivity_at_633_nm": {"ε1": -0.1, "ε2": 2.5}, "dip_in_reflectance": {"wavelength_nm": 570, "reflectance_percent": 15}, "interband_ε2": {"0.5 eV": 20, "0.75 eV": 4.7, "1 eV": 2.9, "1.25 eV": 1.7, "1.5 eV": 1.5, "2 eV": 2.2, "3 eV": 3.5, "5 eV": 5.1}, "plasmonic_quality_−ε1/ε2_at_633_nm": 0.04, "colour_CIELAB": {"L*": 48, "a*": 10, "b*": -9, "C*": 13}, "sunlight_absorbed_by_an_opaque_piece_percent": 47, "daylight_through_a_10_nm_film_percent": 74, "width_of_hyperbolic_range_eV": 0.0, "absorption_of_a_small_sphere_in_water_um2_per_um3": {"400 to 700 nm": 24, "700 to 1350 nm": 26}, "mean_interband_ε2_from_800_to_2500_nm": 4.3}, "ground_state": {"method": "r²SCAN+rVV10", "program": "dft", "energy_above_hull_meV_per_atom": 8, "magnetic_order": "none"}, "notes_on_the_results": {"notes": ["The free electrons' plasma energy is 4.78 eV (4.9 across c and 4.4 along c). The plasmon is given for light polarised across c, where the crystal conducts best. That polarisation's ε₁ first rises through zero at 1.95 eV, but with an ε₂ of 2.5 that is too damped to count as a plasmon. With such a loss a zero counts only if its width is under a fifth of its energy, and this one's width is 0.65 eV. The lowest zero that is sharp, or has little loss, is the plasmon at 11.48 eV.", "Up to 8 eV, the mean ε₂ of the transitions between bands has local peaks of 4.3 at 2.7 eV and 8.5 at 5.9 eV. For light polarised across c, the ε₂ of the transitions between bands is already over 1 at 0.3 eV, the lowest energy that is looked at, so no onset is given. A clear window, in which it stays under 1 just above the plasmon, is looked for only where the plasmon lies under 5 eV.", "At 633 nm, depending on the polarisation, it reflects 22% across c and 26% along c, a contrast of 5 points by the unrounded values.", "Between 0.5 and 5 eV, a small sphere of it in water absorbs with its most prominent peak at 1.63 eV, where its cross-section for each volume is 76 μm² per μm³ and ε is −3.8 + 2.1i for the polarisation that absorbs most. The sphere's plasmon needs ε₁ near −3.5 and a small ε₂.", "From 6.96 eV to 7.18 eV, ε₁ is negative for one polarisation and positive for another, and that is the widest of several such stretches. But to count as hyperbolic it has to be larger in size than ε₂ in both, and no such range is 0.05 eV wide. Within that stretch it comes nearest at 7.07 eV, where ε is −0.24 + 6.8i across c and 0.22 + 6.4i along c."]}, "run_times": {"this_property": ["r²SCAN+rVV10 single point with independent-particle optics (10 atoms, 256 k-points, 132 empty bands): 59 min on 4 vCPUs (AMD EPYC)."]}}